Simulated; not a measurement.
{"formula": "Sc2Co5AlB2", "space_group": "P4/mbm", "property": "magnetic ground state among collinear orders", "method": {"name": "r²SCAN", "program": "dft", "known_error": "On metals of V to Ni other than oxides and halides in our tests, it told rightly whether a magnet has a net moment or is an antiferromagnet in 82 of 96, made strong magnets' net moments 14% too large on average, and gave moments to 13 of 22 that have no magnetic order. Its competing phases and elements may have used any of our builds. Put on one zero, their energies agreed within 0.13 meV per atom in nine of ten, but about one magnetic run in fifty ended in another state."}, "notes": ["The moments are spins alone, and a site's is that within a sphere whose radius is about 0.4 of its atom's shortest bond.", "A label such as Co1 counts that element's sites, in the structure's order.", "Moments that are too large can reverse the polarisation's sign, as they do in iron.", "In our tests r²SCAN made most magnetic metals' net moments too large, a few by over half. A weak moment can be several times too large, and even a large one may not be real."], "caution": "Some of these results are doubtful; see the notes after them.", "values": {"magnetic_order": "ferrimagnetic", "kind_of_order_is_decided_in_this_method": false, "net_moment_μB_per_formula_unit": 0.15, "magnetisation_T": 0.015, "site_moments_μB": {"Co1": [0.54, 0.49], "Co2": {"from": -0.45, "to": 0.39}}, "spin_polarisation_at_fermi_level_percent": -5, "list_of_orders": [{"order": "the ground state's order (spins opposed in 5/8 of the Co1–Co2 pairs at 2.49 Å, 1/4 of the Co2–Co2 pairs at 2.89 Å, 55% at 4.08 Å and 3/4 at 4.40 Å)", "energy_meV_per_magnetic_atom": -3.4}, {"order": "spins opposed in half of the Co1–Co2 pairs at 2.49 Å, 1/4 of the Co2–Co2 pairs at 2.89 Å, 3/5 at 4.08 Å and half at 4.40 Å", "energy_meV_per_magnetic_atom": -3.4}, {"order": "spins opposed in 5/8 of the Co1–Co2 pairs at 2.49 Å, 1/4 of the Co2–Co2 pairs at 2.89 Å, 55% at 4.08 Å and 1/4 at 4.40 Å", "energy_meV_per_magnetic_atom": -3.1}, {"order": "spins opposed in all of the Co1–Co2 pairs at 2.49 Å, half of the Co2–Co2 pairs at 2.89 Å, 4/5 at 4.08 Å and all at 4.40 Å", "energy_meV_per_magnetic_atom": -1.9}, {"order": "spins opposed in all of the Co1–Co2 pairs at 2.49 Å, none of the Co2–Co2 pairs at 2.89 Å, none at 4.08 Å and none at 4.40 Å (0.3 to 0.6 μB on Co)", "energy_meV_per_magnetic_atom": 0}]}, "structure": {"cell": {"a": 8.74, "c": 2.897}, "sites": [["Sc", "4g", 0.1769, 0.6769, 0], ["Co", "2c", 0, 0.5, 0.5], ["Co", "8j", 0.0688, 0.2231, 0.5], ["Al", "2a", 0, 0, 0], ["B", "4g", 0.3795, 0.8795, 0]], "relaxed_in": "r²SCAN", "starting_structure": "a calculated one from the Alexandria database"}, "ground_state": {"method": "r²SCAN", "program": "dft", "energy_above_hull_meV_per_atom": 0}, "notes_on_the_results": {"notes": ["Another order lies about as low in the rougher runs, and the net moment is small, so the kind of order isn't decided.", "By their coarse meshes of k-points, the list's energies can be several meV off.", "The polarisation is averaged over about 0.1 eV, and is negative since it favours the minority spin.", "Spins are opposed in 5/8 of the Co1–Co2 pairs at 2.49 Å and in 3/4 of the Co2–Co2 pairs at 2.57 Å.", "This is the lowest state found from 79 collinear starts. The list's distances and energies, per Co, are from rougher runs with fewer k-points, on the structure relaxed from parallel spins. With the two compared states relaxed and with the full k-points, this state lies 3.5 meV per Co below the state that parallel spins led to. Some spins of a parallel start turned over by themselves, so there is no relaxed parallel state to compare with. The list leaves out further states, from −3.1 up."]}}